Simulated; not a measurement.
{"formula": "YInO3", "space_group": "P6_3cm", "property": "point defect", "of": {"defect": "In on Y's site", "site": ["Y", "4b", "1/3", "2/3", 0.0356]}, "method": {"name": "r²SCAN supercell at one k-point, searched from several starting structures in PBEsol, relaxed in VASP, given its energies by single points in our DFT code, corrected for its size, and set against HSE06's band edges, with VASP's changes of energy in a larger supercell of 210 atoms", "program": "VASP 6.6.1 for the supercells' structures, with our DFT code for their energies, our DFT code for the band edges and the permittivity, and pydefect 0.10.1 for the correction", "known_error": "This sort of defect wasn't checked systematically, but donors' levels deeper than 0.1 eV were 0.4 eV from measured ones on average, and anion vacancies' 0.6 eV, and localised holes were up to 0.8 eV too deep; formation energies were 0.5 eV off for Schottky and Frenkel pairs, nearly all in halides, and a like calculation of neutral oxygen vacancies was 0.8 eV off; those tests had no larger supercell. All those tests but the oxygen vacancies' had VASP's energies for the supercells, and not our DFT code's. The cells weren't relaxed again in our DFT code, which would usually change the energies only slightly. A capture's relaxation and emission peak are more sensitive to that."}, "notes": ["The remaining notes are on the crystal's structure and ground state.", "The gap in r²SCAN is typically 20 to 30% too narrow, by our tests."], "caution": "Some of these results are doubtful; see the notes after them.", "structure": {"cell": {"a": 6.288, "c": 12.27}, "sites": [["Y", "2a", 0, 0, 0], ["Y", "4b", "1/3", "2/3", 0.0356], ["In", "6c", 0.3334, 0, 0.2702], ["O", "2a", 0, 0, 0.3022], ["O", "4b", "1/3", "2/3", 0.2422], ["O", "6c", 0.3059, 0, 0.0991], ["O", "6c", 0.3622, 0, 0.4397]], "relaxed_in": "r²SCAN", "starting_structure": "a measured one from the Crystallography Open Database"}, "values": {"host_band_gap_eV": 3.57, "stable_charges": [2, 1, 0], "transition_levels": [{"charges": "+2/+1", "above_valence_band_eV": null, "below_conduction_band_eV": null}, {"charges": "+1/0", "above_valence_band_eV": 0.61, "below_conduction_band_eV": 2.96, "kind": "hole localised at the defect"}], "formation_energy_with_fermi_level_at_valence_band_top_eV": {"+2": -0.14, "+1": -0.03, "0": 0.58}, "formation_energy_with_fermi_level_in_mid_gap_eV": 0.58, "growth_for_these_energies": {"favours_the_defect": "most", "chemical_potentials_from_elements_at_0_K_eV": {"In": -2.98, "Y": -8.03}, "in_equilibrium_with": ["solid In₂O₃ from the Materials Project", "solid Y₂O₃ from the Materials Project"]}, "unpaired_electrons": {"+2": 0, "+1": 1, "0": 0}}, "ground_state": {"method": "r²SCAN", "program": "our DFT code", "energy_above_hull_meV_per_atom": 4, "magnetic_order": "none"}, "notes_on_the_results": {"notes": ["Charges from +4 to −2 were calculated, in a supercell of 90 atoms whose images lie 10.9 Å apart. There, at one mean-value k-point, away from Γ, VASP relaxed 62 defect structures with PBEsol, and then, with r²SCAN, the best at each charge that the defect held. A relaxation stops, often at its first step in the second functional, once it is predicted to gain under 4 meV more in the first or 8 meV in the second, and that gain is counted. One that runs out of steps may have up to 50 meV left. The size correction (after Kumagai and Oba) uses a static permittivity of 12.5 to 12.7 by axis. Each of two sites of Y had its own search through the charges. The numbers here are for the site Y2, on which the defect costs least in r²SCAN, to within 0.1 eV, in mid-gap.", "Aligned by the mean electrostatic potential, HSE06's valence-band top lies 0.69 eV below r²SCAN's, and its conduction-band bottom 0.24 eV above r²SCAN's, whose gap is 2.64 eV with the supercell's settings. Unless it is said below, a deep level stays put while those edges move, so its depth changes by that edge's shift.", "The formation energies and levels are from single points in our DFT code with r²SCAN, at the same k-point, on the structures that VASP relaxed: the perfect cell's and the defect's at charges of +2 and 0, and also as the trapped hole distorts it. The elements' energies are our DFT code's too, as the chemical potentials are. The structures, the spins, the orbitals that decide which states count, the changes in the larger supercell and the relaxation that follows a capture are VASP's. So are r²SCAN's own gap and band edges above, and the energy by which the perfect crystal traps a carrier, which therefore compares only roughly with the energies here. Any other structure's energy is VASP's, plus the two codes' difference at the nearest of those charges.", "With r²SCAN, VASP also relaxed the states that are stable or nearly so in a larger supercell, of 210 atoms whose images lie 13.8 Å apart, and corrected them likewise. That changed their energies by −0.05 eV at +2, −0.02 eV at +1 with the hole trapped and −0.03 eV at 0. The results include those changes, while the structures, the relaxation that follows a capture and any other state's energy are the first cell's. Counting from the valence-band top, the first cell alone gave (+2/+1) unsettled at 0.09 eV; (+1/0) at 0.61 eV.", "The level (+2/+1) isn't settled, since if the localised hole comes out too deep, it comes out too near the valence band. The crossing (+2/0) doesn't depend on that, and lies 0.36 eV above the valence-band top. At the level (+1/0) the hole is localised on a single O (one with 3 In neighbours). Its energy is taken from the orbital that it empties, in the distorted cell with that orbital filled, since r²SCAN would spread it out, and moves with the valence-band top from r²SCAN to HSE06.", "At a charge of 0, it has 7 O at 2.26 to 2.61 Å, where Y had 7 O at 2.32 to 2.53 Å. At a charge of +2, it has 6 O at 2.08 to 2.42 Å, where Y had 7 O at 2.32 to 2.53 Å (of which 1 O is now 2.77 Å away), and lies 0.4 Å off the site, and one O atom has moved 1.4 Å off its site, and two O have formed a bond of 1.52 Å. At a charge of +1 the defect has the localised hole. 69% of its orbital is on one O. The O's 3 bonds to In, of 2.10 Å, lengthen by 0.07 Å. The O moves 0.31 Å relative to those neighbours.", "These energies put the crystal 4 meV per atom above its competing phases of other formulas, which is within the functional's error, so it is taken as level with them, which narrows the chemical potentials' range or fixes them.", "No figures are given for its capture of an electron at a charge of +1, since the larger supercell changed the energies of the two charges, but the atoms' relaxation between them was calculated only in the smaller one.", "The levels on the other site are only for information, and are from r²SCAN's energies in the first supercell, counted from HSE06's valence-band top. On Y1 it costs 0.07 eV more in mid-gap, and has (+2/+1) unsettled at 0.22 eV; (+1/0) at 0.62 eV.", "By this method a hole also traps itself in the perfect crystal, by 0.37 eV, so no more than the rest of its depth binds it to the defect.", "These numbers aren't settled, and are only for information. Counted from the valence-band top, the runs put the level (+2/+1) at 0.11 eV.", "O₂ is taken as no richer than at 1000 K and 1 bar, and all else is at 0 K. With the Fermi level less than 0.07 eV above the valence-band top its energy is below zero, so it would form until it had pushed the Fermi level back.", "The charge +1 is stable by only 0.25 eV, which is within this method's error, so it may not be stable at all. An electron that might trap itself beside it wasn't sought. This In has no valence electron left to give once the defect's charge is 0, so at +2 the further holes are on the host's atoms. Only the nearest neighbours are listed, so longer bonds may be left out. An element's sites are numbered in the order in which the structure lists them. HSE06 often makes so wide a gap too narrow, by a few tenths of an eV or, in the widest, by over 2 eV, so levels may lie further from one edge or both than is given, and one just inside the true gap may be missed. The edges' error also passes into the formation energies of charged states, and of those with a shallow or localised carrier.", "The remaining notes are on the crystal's structure and ground state.", "Learned potentials relaxed some other structures of this formula and put them higher, and DFT didn't calculate them, so one may still be lower."]}, "run_times": {"this_property": ["Our DFT code, r²SCAN single point, 5 runs: from 22 s (30 atoms, 32 k-points) to 55 s (90 atoms, 1 k-point, charged cell) on 4 vCPUs (Intel Xeon), summing to 3.9 min.", "Our DFT code, HSE06 single point with band energies (30 atoms, 32 k-points, bands at 3 k-points): 97 s on 16 vCPUs (AMD EPYC).", "Our DFT code, r²SCAN single point with band energies, 2 runs (30 atoms, 75 k-points): 42 s (bands at 4 k-points) and 69 s (bands at 13 k-points) on 4 vCPUs (Intel Xeon).", "Our DFT code, r²SCAN DFPT Γ-point phonons, permittivity and Born charges with their ground state (30 atoms, 75 k-points, further k-points of its own for the field's response): 14 min on 4 vCPUs (Intel Xeon Platinum 8375C).", "pydefect, finite-size charge corrections, 75 runs: 2 to 7 s each on 4 vCPUs, summing to 3.6 min.", "Its runs, timed or not, include those on the perfect crystal, and any on an element, but not those behind its hull of competing phases."]}}